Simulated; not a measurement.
{"formula": "W2MoMn3B4", "space_group": "Amm2", "property": "Bader charges", "method": {"name": "r²SCAN, with Bader's analysis of the density", "program": "our DFT code", "known_error": "In our tests on over 100 crystals, our DFT code's and VASP's mean charges of an element differed by 0.01 e in the median, and by about 0.3 e at most, in perchlorates, where our DFT code's match a calculation with all the electrons."}, "notes": ["Sites are numbered by element in the order of the structure's list, and are given only where an element's atoms differ by 0.05 e or more.", "A Bader charge is not an oxidation state: in a salt it's usually smaller, and in an alloy it also counts how the atoms share the space.", "Our own script averages the atoms' charges, and gives any maximum of the density on a bond between two like atoms of a non-metal or metalloid to those atoms.", "Electrons between the atoms, as in an electride, count as an atom's unless the density has a maximum there.", "The values leave out spin–orbit coupling.", "The remaining notes are on the crystal's structure and ground state.", "r²SCAN can give a metal moments that are too large, or that the real one lacks, and can choose the wrong order."], "values": {"mean_charges_e": {"W": 0.77, "Mo": 0.74, "Mn": 0.5, "B": -0.95}, "charges_of_unlike_sites_e": {"Mn1": 0.69, "Mn2": 0.41, "B1": -1.0, "B2": -0.94, "B3": -0.92}, "mean_basin_volumes_Å3": {"W": 13.1, "Mo": 12.5, "Mn": 9.7, "B": 8.7}}, "structure": {"cell": {"a": 3.14, "b": 8.105, "c": 8.061}, "sites": [["W", "4d", 0, 0.1771, 0], ["Mo", "2a", 0, 0, 0.3265], ["Mn", "2a", 0, 0, 0.6797], ["Mn", "4e", 0.5, 0.2464, 0.7493], ["B", "2b", 0.5, 0, 0.1134], ["B", "2b", 0.5, 0, 0.88], ["B", "4e", 0.5, 0.1108, 0.5088]], "relaxed_in": "r²SCAN", "starting_structure": "a calculated one, made by putting other elements into a structure from the Materials Project or the Crystallography Open Database and relaxing it with the learned potential PET-OMat"}, "ground_state": {"method": "r²SCAN", "program": "our DFT code", "energy_above_hull_meV_per_atom": 18, "magnetic_order": "antiferromagnetic"}, "run_times": {"this_property": ["Our DFT code, r²SCAN single point with Bader charges (20 atoms, 396 k-points, spin-polarised): 2.0 min on 16 vCPUs (AMD EPYC)."]}}